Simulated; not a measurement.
{"formula": "Mg2CoGa", "space_group": "P6_3/mmc", "property": "orbital make-up of the electronic states", "method": {"name": "r²SCAN, with Löwdin's projections of the states", "program": "our DFT code", "known_error": "In our tests on 61 crystals, our DFT code and VASP agreed within 0.05 eV on a centre and 1 point on a share nine times in ten, but another choice of orbitals often changes a share by 10 to 60% of itself, and typically moves a centre by 0.1 eV, or by 0.3 for an early metal's d and 0.7 for a metal's p."}, "notes": ["Our DFT code projects the states on free atoms' orbitals, made orthogonal by Löwdin's method, and our own script averages over energy, so counts and shares are approximate.", "A shell's centre is the mean energy of the middle 80% of its filled states, over all its element's atoms, and its marks are the means around their 10% and 90% points. Its count includes its share of the bonds, so a formally empty shell has one too.", "Energies are from the Fermi level, and states are counted down to −12 eV, or −17 for Ga 4s and Ga 4p. A shell may have gaps between its marks, so its centre is a mean and needn't be a level. Weight in a distant band can pull a mark far out, and the centre too.", "Densities of states are of both spins, and are converged to about 5%, except beside narrow peaks and in dips. Those at the Fermi level are averaged over about 0.1 eV, so beside a steep edge they take in its tail.", "The rest of the states lies in shells that aren't named, such as most elements' outer s, or in no orbital, as between the atoms. Most metals' empty p shells aren't projected on, so their neighbours' counts and shares take in part of that weight.", "The remaining notes are on the crystal's structure and ground state.", "r²SCAN puts the magnetic metals Cr, Fe and Co too low in energy beside many of their compounds, so one that has been made can seem unstable, most of all where that element is among its competing phases.", "r²SCAN can give a metal moments that are too large, or that the real one lacks, and can choose the wrong order."], "caution": "The crystal's structure or ground state is in some doubt; see the notes after the results.", "structure": {"cell": {"a": 4.207, "c": 8.705}, "sites": [["Mg", "4f", "1/3", "2/3", 0.5853], ["Co", "2c", "1/3", "2/3", 0.25], ["Ga", "2b", 0, 0, 0.25]], "relaxed_in": "r²SCAN", "starting_structure": "a calculated one from the Alexandria database"}, "values": {"filled_shells": {"Co 3d": {"electrons_per_atom": 8.1, "centre_eV": -1.46, "lower_mark_eV": -2.8, "upper_mark_eV": -0.5}, "Ga 4s": {"electrons_per_atom": 1.5, "centre_eV": -6.51, "lower_mark_eV": -8.4, "upper_mark_eV": -2.8}, "Ga 4p": {"electrons_per_atom": 3.1, "centre_eV": -2.7, "lower_mark_eV": -5.1, "upper_mark_eV": -0.6}}, "states_at_the_fermi_level_per_eV_per_atom": 0.53, "mean_states_per_eV_per_atom_in_ranges_from_the_fermi_level": {"−1.5 to 0 eV": 0.97, "−0.3 to 0 eV": 0.63, "0 to 0.3 eV": 0.57, "0 to 1.5 eV": 0.33}, "shares_at_the_fermi_level_percent": {"Co 3d": 50, "Ga 4p": 24, "Ga 4s": 2, "the rest": 25}, "states_at_the_fermi_level_per_eV_per_atom_of_its_element": {"Co 3d": 1.05, "Ga 4s": 0.033, "Ga 4p": 0.5}}, "ground_state": {"method": "r²SCAN", "program": "our DFT code", "energy_above_hull_meV_per_atom": 119, "magnetic_order": "antiferromagnetic"}, "notes_on_the_results": {"notes": ["Within 1.5 eV of the Fermi level the density of states, per eV and atom and averaged over about 0.1 eV, is highest (1.39) at −0.75 eV. It stays above half of that from −2.38 to −0.23 eV, which reaches beyond those 1.5 eV. Within 1.5 eV of the Fermi level it is lowest (0.21) at +0.95 eV.", "The remaining notes are on the crystal's structure and ground state.", "In its magnetic order, a distortion strains the crystal by up to 1.0% and shifts atoms by up to 0.01 Å, which is averaged out in the structure that is given."]}, "run_times": {"this_property": ["Our DFT code, r²SCAN single point with density of states (16 atoms, 486 k-points, 2,560-point k-mesh for the density of states, spin-polarised): 2.5 min on 16 vCPUs (AMD EPYC)."]}}